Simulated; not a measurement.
{"formula": "AuSn4", "space_group": "Ccce", "property": "dilute substitutional solute", "of": {"solute": "Mg"}, "method": {"name": "r²SCAN supercell, relaxed in a fixed cell and corrected for its strain", "program": "dft", "known_error": "In pure non-magnetic metals, plain r²SCAN missed 22 measured heats of solution by 0.13 eV on average and up to 0.5, 32 changes of volume by 0.6 Å³ and up to 3.8, with transition metals' the worst, and 18 bindings with a vacancy by 0.07 eV and up to 0.2, and all three heats at saturation were 0.3 to 0.7 eV too high; no compound was checked."}, "notes": ["One atom of Mg took the place of one of Sn or Au in a supercell of 60 atoms that repeats every 11.9 Å, and the atoms were relaxed in the fixed cell. Each of two unlike sites was calculated.", "The values leave out spin–orbit coupling.", "The remaining notes are on the crystal's structure and ground state.", "r²SCAN puts grey tin, the reference for Sn, about 0.1 eV per atom too far below white tin, the metal (against the real difference in Mehl et al., arXiv:2010.07168). So a metal's formation energy can be about 0.1 eV too high for each Sn atom, as our fit to measured intermetallics also finds, with a wide scatter. That changes its energy above the hull only where elemental Sn is a competing phase."], "structure": {"origin_choice": 2, "cell": {"a": 6.577, "b": 11.854, "c": 6.538}, "sites": [["Au", "4a", 0, 0.25, 0.25], ["Sn", "16i", 0.1647, 0.1194, 0.5852]], "relaxed_in": "r²SCAN", "starting_structure": "a calculated one from the Materials Project"}, "values": {"replaces": "Sn", "heat_of_solution_from_its_element_eV": -0.68, "chemical_potential_of_the_replaced_atom_for_that_heat_from_its_element_eV": 0.0, "heat_of_solution_at_saturation_eV": 0.45, "change_of_volume_Å3_per_solute_atom": -6.0}, "ground_state": {"method": "r²SCAN", "program": "dft", "energy_above_hull_meV_per_atom": 85, "magnetic_order": "none"}, "notes_on_the_results": {"notes": ["Its heat of solution on Sn is −0.68 eV, counted from hcp Mg (space group P6_3/mmc), so dissolving it gives off heat. By these energies the host lies above a mixture of other phases, and so can't grow in equilibrium. The conditions that those would set stand in for its growth, with a chemical potential, counted from the element at 0 K, of 0.00 eV for Sn. The heat would be 0.25 eV on Au. At saturation the heat on Sn is 0.45 eV, with chemical potentials, counted from the elements at 0 K, of −1.13 eV for Mg and 0.00 eV for Sn, in equilibrium with elemental Sn, solid Au₂Sn₃ from our own calculations and solid MgAuSn from the Materials Project. That heat depends on how stable solid Au₂Sn₃ really is, for which only a predicted structure was used. The higher the heat at saturation, the less dissolves. The host lies 85 meV per atom above its competing phases of other formulas, and is taken as level with them for the chemical potentials, which is a convention: setting them by the host and some of those phases could move a heat by many times that much.", "With the Mg on Sn, relaxing moves the nearest atoms: 2 Au by 0.04 Å outwards; 6 Sn by 0.08 Å inwards on average. The Mg ends 0.20 Å off the site, and as nearest neighbours has 2 Au at 2.82 Å and 7 Sn at 3.07 to 3.41 Å. By the cell's stress and the host's bulk modulus, each atom of Mg would shrink the crystal by 6.0 Å³, or 23% of a mean atom's volume. This state has no moments, and no run started with one on the solute.", "On Au the Mg would change the volume by +7.0 Å³, and has 8 Sn at 2.97 to 3.01 Å.", "No site between the atoms was calculated. Each cell was relaxed again after the Mg had been pushed 0.3 Å off its place, so that no symmetry could hold it. That gained no more than 0.02 eV. A lower form may still have been missed. Zero-point motion and the entropy of vibrations are left out."]}, "run_times": {"this_property": ["Choice of a supercell: 2 s on 16 vCPUs (AMD EPYC).", "r²SCAN single point, 5 runs: from 15 s (10 atoms, 750 k-points) to 7.3 min (60 atoms, 5×5×5 k-mesh) on 16 vCPUs (AMD EPYC), summing to 12 min.", "r²SCAN relaxation in a fixed cell, 6 runs (60 atoms, 16 k-points): from 84 s (4 steps) to 2.5 min (5 steps) on 16 vCPUs (AMD EPYC), summing to 12 min.", "Together these used 6.3 vCPU-hours.", "Its runs, timed or not, include those on the perfect crystal, but not any shared ones behind its elements' energies and its competing phases."]}}